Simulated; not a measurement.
{"material": "amorphous B₄₉N₂₇Si₁₈C₆ at 2.467 g/cm³", "nominal_atomic_percent": {"B": 49.0, "C": 6.0, "N": 27.0, "Si": 18.0}, "how_its_cells_were_made": "Learned potentials (NEPs) cooled 6 melts of about 100 atoms (starting temperature 3500 to 4000 K) at 7.6 to 30 K/ps, at the stated density. Of several coolings of each, the amorphous one of lowest energy was annealed by the learned potential PET-MAD. The amorphous ones were 5 from NEP89. VASP, in r²SCAN+rVV10 without spin, then relaxed each glass's atoms at 0 K. Springs hindered gas molecules from forming while it was hot. The density is an input. So fast a quench leaves far more dangling bonds than a real film has, and the composition may really crystallise or unmix.", "remarks": ["Some of these results are doubtful; see the notes after them."], "cell": "Number 2 of 5. One cell's values scatter about the glass's.", "atoms_in_the_cell": {"B": 49, "C": 6, "N": 27, "Si": 18}, "structure": {"method": "A learned potential's quench, last relaxed in r²SCAN+rVV10 by our DFT code.", "cubic_cell_side_angstrom": 10.0, "positions_angstrom": {"B": [[7.36, 9.22, 8.05], [4.35, 9.49, 3.3], [5.77, 0.39, 6.31], [4.03, 7.94, 2.7], [0.25, 4.38, 5.94], [0.99, 2.8, 3.17], [5.08, 5.12, 7.55], [5.37, 9.79, 0.54], [1.13, 6.82, 1.16], [9.82, 7.52, 4.53], [9.65, 1.44, 6.59], [1.9, 0.39, 6.62], [2.39, 2.34, 2.12], [8.13, 6.88, 9.62], [8.69, 3.96, 4.24], [8.71, 6.14, 5.58], [7.38, 8.62, 9.7], [9.83, 3.07, 0.36], [5.47, 0.83, 8.98], [9.38, 0.37, 0.17], [6.02, 4.47, 4.42], [2.97, 4.14, 4.32], [4.23, 9.46, 1.67], [1.22, 4.22, 4.38], [7.74, 4.57, 0.15], [8.02, 7.18, 4.47], [2.52, 6.62, 2.33], [9.65, 7.54, 1.71], [1.06, 3.46, 1.51], [9.68, 1.79, 3.44], [5.08, 6.19, 6.2], [1.45, 6.76, 6.24], [2.86, 3.77, 1.23], [5.76, 8.91, 8.93], [8.93, 7.48, 7.21], [4.11, 7.19, 9.68], [7.89, 7.63, 1.07], [1.76, 5.11, 1.35], [3.37, 5.06, 2.23], [9.48, 6.52, 3.12], [2.67, 2.47, 3.89], [7.5, 4.91, 2.34], [0.43, 4.5, 2.83], [5.45, 3.01, 2.7], [4.72, 2.55, 5.68], [8.07, 9.66, 5.98], [5.67, 0.3, 2.39], [3.76, 3.41, 2.72], [7.45, 6.0, 0.96]], "C": [[8.67, 4.56, 5.69], [8.9, 4.98, 3.02], [9.94, 7.0, 6.11], [3.35, 3.34, 5.56], [8.31, 9.75, 9.24], [1.31, 5.85, 9.92]], "N": [[5.51, 5.71, 4.89], [2.99, 2.54, 8.45], [3.9, 5.01, 8.4], [8.91, 6.63, 8.43], [4.6, 1.13, 5.83], [9.33, 1.81, 9.96], [2.34, 7.09, 7.33], [4.67, 7.61, 5.96], [9.75, 0.33, 3.19], [7.95, 8.53, 6.93], [8.42, 2.19, 7.23], [1.95, 9.8, 5.27], [6.0, 9.97, 7.77], [0.84, 4.39, 7.31], [9.37, 0.24, 5.86], [2.85, 9.85, 7.56], [6.41, 4.19, 3.04], [6.03, 1.7, 2.89], [1.07, 1.63, 6.86], [6.92, 7.79, 3.87], [6.13, 3.14, 5.34], [6.24, 4.22, 7.82], [4.62, 8.05, 8.7], [6.92, 0.39, 5.46], [6.47, 1.86, 9.3], [9.06, 4.18, 9.7], [8.54, 2.47, 4.03]], "Si": [[2.5, 0.48, 1.16], [3.62, 8.26, 7.25], [1.69, 6.21, 4.17], [3.35, 0.63, 4.58], [6.12, 3.53, 9.49], [2.7, 6.24, 8.81], [7.0, 8.76, 2.42], [7.44, 3.58, 6.69], [6.98, 1.79, 4.34], [0.03, 5.24, 8.75], [0.33, 9.47, 4.62], [3.3, 0.9, 8.92], [4.6, 6.5, 1.5], [2.05, 3.07, 7.09], [0.32, 9.51, 1.69], [8.08, 1.54, 8.8], [5.24, 7.39, 4.29], [3.81, 3.65, 9.51]]}}, "density": {"method": "It's an input.", "g_per_cm3": 2.47}, "pressure": {"method": "The static pressure at that density, in r²SCAN+rVV10 by our DFT code.", "known_error": "It was within 1.5 GPa of VASP's in 19 films. It depends on the quench, and isn't a prediction of a deposited film's stress.", "gpa": -4.9}, "thermal_conductivity": {"method": "Calculated by the harmonic theory of Allen and Feldman, in r²SCAN+rVV10 without spin, by our plane-wave PAW DFT code. That relaxed the cell's atoms again at its volume, to 0.003 eV/Å, and found its force constants by perturbation theory, at 500 eV and the k-point (¼, ¼, ¼). They were interpolated to 4×4×4 wavevectors. The long-ranged forces of the Born charges are left out in this cell, and the levels there are smeared by 0.05 eV. A mode's diffusivity sums its couplings to the others by the heat flux, and we gave that sum's delta function a Gaussian's standard deviation of 1.9 meV, which is four spacings of the lower half of the modes. The modes have Bose–Einstein statistics, and the structure is frozen at every temperature. Anharmonicity, the long free paths of sound waves, any electrons' heat and a film's interfaces are left out.", "known_error": "It failed its check, and can read far too low. For 17 films of silicon nitride, silicon and carbon at room temperature, it gave a median 0.7 of the measured value, and 0.4 to 1.0 for eight in ten. It told them apart no better than one constant does. Hydrogenated silicon came out at a third of the measured value, and a bulk diamond-like carbon at under a tenth. Three carbon films read 0.8 to 1.5 at room temperature, and 0.4 to 0.9 at 100 K.", "cautions": ["Some of these results are doubtful; see the notes after them."], "at_300_k_w_per_m_k": 1.23, "along_x_y_and_z_at_300_k_w_per_m_k": [1.2, 1.33, 1.17], "by_temperature_w_per_m_k": {"100 K": 0.447, "150 K": 0.731, "200 K": 0.951, "250 K": 1.11, "300 K": 1.23, "400 K": 1.38, "500 K": 1.47, "600 K": 1.53}, "notes_on_the_results": {"cautions": ["In this cell, halving or doubling the Gaussian changes the value at 100 K by 17%.", "Its response to a field was very uneven, or off by over 10% by the program's estimate, so it was run again without the field."]}}, "notes_on_the_results": {"remarks": ["1 of the 6 melts ended with crystallites or stacked layers, and is left out."]}, "run_times": ["r²SCAN+rVV10 relaxation, perturbation theory with a field and Allen–Feldman sums in our DFT code (100 atoms): 467 s on 16 vCPUs (AMD EPYC).", "r²SCAN+rVV10 relaxation, perturbation theory and Allen–Feldman sums in our DFT code (100 atoms): 378 s on 16 vCPUs (AMD EPYC)."]}